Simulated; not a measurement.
{"formula": "IrCuGa3", "space_group": "C2/m", "property": "Bader charges", "method": {"name": "r²SCAN, with Bader's analysis of the density", "program": "our DFT code", "known_error": "In our tests on over 100 crystals, our DFT code's and VASP's mean charges of an element differed by 0.01 e in the median, and by about 0.3 e at most, in perchlorates, where our DFT code's match a calculation with all the electrons."}, "notes": ["Sites are numbered by element in the order of the structure's list, and are given only where an element's atoms differ by 0.05 e or more.", "A Bader charge is not an oxidation state: in a salt it's usually smaller, and in an alloy it also counts how the atoms share the space.", "Our own script averages the atoms' charges, and gives any maximum of the density on a bond between two like atoms of a non-metal or metalloid to those atoms.", "Electrons between the atoms, as in an electride, count as an atom's unless the density has a maximum there.", "The values leave out spin–orbit coupling."], "values": {"mean_charges_e": {"Ir": -1.2, "Cu": -0.23, "Ga": 0.48}, "charges_of_unlike_sites_e": {"Ga1": 0.49, "Ga2": 0.5, "Ga3": 0.44}, "mean_basin_volumes_Å3": {"Ir": 20.5, "Cu": 13.6, "Ga": 14.3}}, "structure": {"cell": {"a": 12.254, "b": 4.238, "c": 7.201, "beta": 124.46}, "sites": [["Ir", "4i", 0.1727, 0, 0.3374], ["Cu", "4i", 0.3191, 0, 0.1527], ["Ga", "4i", 0.0718, 0, 0.9083], ["Ga", "4i", 0.2602, 0, 0.7581], ["Ga", "4i", 0.4337, 0, 0.6052]], "relaxed_in": "r²SCAN", "starting_structure": "a calculated one from the Alexandria database"}, "ground_state": {"method": "r²SCAN", "program": "our DFT code", "energy_above_hull_meV_per_atom": 58, "magnetic_order": "none"}, "run_times": {"this_property": ["Our DFT code, r²SCAN single point with Bader charges (10 atoms, 576 k-points): 19 s on 16 vCPUs (AMD EPYC)."]}}